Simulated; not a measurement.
{"formula": "Sr3LaTa3O12", "space_group": "R3m", "property": "electronic permittivity and Born charges", "method": {"name": "HSE06 perturbation theory, with the ions held, on the structure from r²SCAN", "program": "dft", "known_error": "In our tests of HSE06 on 19 crystals without moments, the electronic permittivity was typically 2% from the measured one, and at worst 35% too low."}, "notes": ["The indices and the reflectance, at normal incidence, hold well below the gap and above the vibrations, and the polarisability is by Clausius and Mossotti's relation. A single permittivity is a mean over directions, and the single index and the reflectance follow from the mean electronic permittivity. The principal indices are listed lowest first, and the birefringence is their spread.", "Tensors have x along a and y in the plane of a and b, and a Born tensor is that of the atom at its site's listed position, with a row for each direction of the field. An element's sites are numbered in the structure's order.", "The values leave out spin–orbit coupling.", "The remaining notes are on the crystal's structure and ground state.", "In a wide-gap oxide of Ti, V, Nb, Ta, Mo or W, the gap in r²SCAN is typically 0 to 15% below the measured edge of absorption, by our tests.", "With spin–orbit coupling a gap in r²SCAN is usually too narrow, so it needn't be nearer the real one than the gap without."], "caution": "Some of these results are doubtful; see the notes after them.", "values": {"electronic_permittivity": 4.28, "refractive_index": 2.07, "principal_refractive_indices": [2.033, 2.086, 2.086], "birefringence": 0.053, "reflectance_below_the_gap": 0.121, "electronic_polarisability_Å3_per_formula_unit": 31.1, "electronic_permittivity_tensor": [[4.35, 0, 0], [0, 4.35, 0], [0, 0, 4.13]], "born_charges_e": [{"site": "Sr1", "mean": 2.54, "tensor": [[2.67, 0, 0], [0, 2.67, 0], [0, 0, 2.27]]}, {"site": "Sr2", "mean": 2.77, "tensor": [[2.68, 0, 0], [0, 2.68, 0], [0, 0, 2.95]]}, {"site": "Sr3", "mean": 2.53, "tensor": [[2.65, 0, 0], [0, 2.65, 0], [0, 0, 2.3]]}, {"site": "La", "mean": 4.7, "tensor": [[4.52, 0, 0], [0, 4.52, 0], [0, 0, 5.06]]}, {"site": "Ta1", "mean": 7.22, "tensor": [[7.4, 0, 0], [0, 7.4, 0], [0, 0, 6.85]]}, {"site": "Ta2", "mean": 6.1, "tensor": [[6.38, 0, 0], [0, 6.38, 0], [0, 0, 5.52]]}, {"site": "Ta3", "mean": 6.65, "tensor": [[6.95, 0, 0], [0, 6.95, 0], [0, 0, 6.04]]}, {"site": "O1", "mean": -2.65, "tensor": [[-3.2, 0.89, -1.04], [0.89, -2.18, 0.6], [-1.09, 0.63, -2.56]]}, {"site": "O2", "mean": -2.88, "tensor": [[-3.47, 0.98, -1.49], [0.98, -2.34, 0.86], [-1.36, 0.79, -2.81]]}, {"site": "O3", "mean": -2.84, "tensor": [[-3.43, 0.97, -1.45], [0.97, -2.31, 0.83], [-1.26, 0.73, -2.8]]}, {"site": "O4", "mean": -2.47, "tensor": [[-2.91, 0.49, -0.59], [0.49, -2.34, 0.34], [-0.76, 0.44, -2.16]]}]}, "structure": {"cell": {"a": 5.638, "c": 27.169}, "sites": [["Sr", "3a", 0, 0, 0], ["Sr", "3a", 0, 0, 0.1495], ["Sr", "3a", 0, 0, 0.5722], ["La", "3a", 0, 0, 0.4277], ["Ta", "3a", 0, 0, 0.2852], ["Ta", "3a", 0, 0, 0.7091], ["Ta", "3a", 0, 0, 0.8616], ["O", "9b", 0.1628, 0.8372, 0.4951], ["O", "9b", 0.1663, 0.8337, 0.9103], ["O", "9b", 0.1666, 0.8334, 0.3261], ["O", "9b", 0.1693, 0.8307, 0.7418]], "relaxed_in": "r²SCAN", "starting_structure": "a calculated one from the Materials Project"}, "ground_state": {"method": "r²SCAN", "program": "dft", "energy_above_hull_meV_per_atom": 33, "magnetic_order": "none"}, "notes_on_the_results": {"notes": ["The structure's stability wasn't tested in HSE06. In r²SCAN a vibration at Γ is imaginary, at 168i cm⁻¹."]}, "run_times": {"this_property": ["HSE06 single point (19 atoms, 16 k-points): 23 s on 16 vCPUs (Intel Xeon).", "HSE06 DFPT permittivity and Born charges with their ground state (19 atoms, 16 k-points, further k-points of its own for the field's response): 2.8 min on 16 vCPUs (Intel Xeon).", "Together these used 50 vCPU-minutes."]}}